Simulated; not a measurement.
{"formula": "HoRh2", "space_group": "Fd-3m", "property": "relaxed structure and ground state", "method": {"name": "RPBE", "program": "our DFT code", "in_general": "The crystal is relaxed with density functional theory in our DFT code, a plane-wave PAW code, using RPBE, a GGA functional, with spin. DFT starts from a learned potential's guess (PET-MAD or PET-OMat) where that lies near the starting structure, and from the starting structure too where the guess goes far. A few collinear magnetic orders are tried wherever a moment survives, and the relaxation keeps the starting symmetry unless such an order lowers it. All this is at 0 K, for perfectly ordered crystals, without zero-point energy, spin–orbit coupling, a Hubbard U or long-range dispersion forces.", "caveats": ["Holding 4f in the core can leave false steps in formation energy against La and Lu, which keep it in the valence. We haven't measured them in RPBE. A frozen 4f shell overstates the lanthanides' contraction. In our r²SCAN tests against measured cells, insulators' volumes were typically 2% too large with Pr or Nd and 1 to 2% too small with Dy to Tm, against 0.5% too large with Y, La or Lu.", "Our PAW files hold the 4f electrons of Ho in the core, as those of a trivalent ion, so its 4f moments and levels are left out unless a method treats that shell by name."]}, "notes": ["Ho is calculated as trivalent, with its 4f electrons held in the core, so their moment and levels are left out. Its PAW file is pslibrary's, regenerated by Quantum ESPRESSO 7.5's atomic code with an added f projector that was set by agreement with VASP.", "Holding 4f in the core can leave false steps in formation energy against La and Lu, which keep it in the valence. We haven't measured them in RPBE. A frozen 4f shell overstates the lanthanides' contraction. In our r²SCAN tests against measured cells, insulators' volumes were typically 2% too large with Pr or Nd and 1 to 2% too small with Dy to Tm, against 0.5% too large with Y, La or Lu."], "values": {"volume_Å3_per_atom": 18.14, "density_g_per_cm3": 11.31, "formation_energy_eV_per_atom": -0.738, "band_gap_eV": 0.0, "magnetic_order_without_4f_moments": "none"}, "structure": {"origin_choice": 2, "cell": {"a": 7.579}, "sites": [["Ho", "8a", 0.125, 0.125, 0.125], ["Rh", "16d", 0.5, 0.5, 0.5]], "relaxed_in": "RPBE", "starting_structure": "a measured one from the Crystallography Open Database", "before_relaxation": {"space_group": "Fd-3m", "origin_choice": 2, "cell": {"a": 7.425}, "sites": [["Ho", "8a", 0.125, 0.125, 0.125], ["Rh", "16d", 0.5, 0.5, 0.5]]}}, "measured": ["Measured at an unlisted temperature: a = 7.425 Å (Loebich and Raub, Journal of the Less-Common Metals 46, 1, 1976; COD 1522391). The relaxed volume is 6.3% larger."], "notes_on_the_results": {"notes": ["Relaxed HoRh₂: space group Fd-3m, 6 atoms in the primitive cell, 18.14 Å³ per atom, 11.31 g/cm³", "Neighbours: Ho has 12 Rh at 3.14 Å and 4 Ho at 3.28 Å. Rh has 6 Rh at 2.68 Å and 6 Ho at 3.14 Å [icosahedron].", "Formation energy: −0.738 eV per atom, from hcp Ho (space group P6_3/mmc) and fcc Rh (space group Fm-3m).", "Magnetism: no moments. No lower state came from starting with parallel spins. Ho's 4f moment is left out, since its 4f electrons are held in the core.", "Band gap (RPBE): none, so it is a metal. The density of states at the Fermi level, averaged over about 0.1 eV, is 0.54 per eV per atom."]}, "run_times": {"this_calculation": ["Our DFT code, RPBE single point, 5 runs (6 atoms): from 4 s (7×7×7 k-mesh, light settings) to 11 s (7×7×7 k-mesh, spin-polarised, light settings) on 4 vCPUs (Intel Xeon), summing to 32 s.", "Our DFT code, RPBE relaxation (6 atoms, 7×7×7 k-mesh, 5 steps): 15 s on 4 vCPUs (Intel Xeon).", "Our DFT code, RPBE single point with band energies (6 atoms, 432 k-points, bands at 72 k-points): 6 s on 4 vCPUs (Intel Xeon).", "Together these used 3.5 vCPU-minutes."]}}